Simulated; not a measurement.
{"formula": "Zr2Se3S3", "space_group": "Pm", "property": "spin–orbit splittings at the band edges", "method": {"name": "r²SCAN with spin–orbit coupling", "program": "dft", "known_error": "In our tests on 11 semiconductors with no atom heavier than tellurium, r²SCAN's split-off energies were typically 5% under the measured ones (in Carrier and Wei, arXiv:cond-mat/0403409), while its gaps are usually too narrow, and its spin splittings have had only one test against measurement (Sakano et al., arXiv:1205.3005)."}, "notes": ["The bands, and so the gap, were made self-consistent with spin–orbit coupling, with no atom moved.", "Coordinates of k are in the reciprocal axes of the conventional cell."], "caution": "The crystal's structure or ground state is in some doubt; see the notes after the results.", "structure": {"cell": {"a": 5.344, "b": 3.707, "c": 9.338, "beta": 97.82}, "sites": [["Zr", "1a", 0, 0, 0], ["Zr", "1b", 0.4259, 0.5, 0.6782], ["Se", "1a", 0.1746, 0, 0.495], ["Se", "1a", 0.4753, 0, 0.8962], ["Se", "1b", 0.9498, 0.5, 0.7826], ["S", "1a", 0.5941, 0, 0.5193], ["S", "1b", 0.2358, 0.5, 0.1633], ["S", "1b", 0.8482, 0.5, 0.1671]], "relaxed_in": "r²SCAN+rVV10", "starting_structure": "a calculated one from the Materials Project"}, "values": {"r²SCAN_gap_without_the_coupling_eV": 0.89, "r²SCAN_gap_with_the_coupling_eV": 0.84, "valence_top_at": "Γ", "conduction_bottom_at": "zone-boundary point k = (0, 0, 0.5)", "valence_spin_splitting_meV": 0, "valence_spin_splitting_coefficient_α_eV_Å": "under 0.05", "conduction_spin_splitting_meV": 0, "conduction_spin_splitting_coefficient_α_eV_Å": "under 0.05"}, "ground_state": {"method": "r²SCAN+rVV10", "program": "dft", "energy_above_hull_meV_per_atom": 50, "magnetic_order": "none"}, "notes_on_the_results": {"notes": ["Without the coupling, neither edge is a threefold level that lies clear of the other bands, so no split-off energy is given.", "Spins at the valence edge: the band's two branches lie within 1 meV of each other. Near Γ they have no splitting that is linear in k, or one with a coefficient under 0.05 eV Å. The fit gives about 0.044, which is too small to be resolved here.", "Spins at the conduction edge: the band's two branches lie within 1 meV of each other. Near the zone-boundary point k = (0, 0, 0.5) they have no splitting that is linear in k, or one with a coefficient under 0.05 eV Å.", "The remaining notes are on the crystal's structure and ground state.", "At its size, the gap in r²SCAN+rVV10 is typically 20 to 40% too narrow, by our tests, and can be under half the real one."]}, "run_times": {"this_property": ["r²SCAN single point, 2 runs (8 atoms): 10 s (48 k-points) and 21 s (210 k-points) on 4 vCPUs (AMD EPYC).", "r²SCAN single point with band energies (8 atoms, 126 k-points, bands at 219 k-points): 12 s on 16 vCPUs (AMD EPYC).", "r²SCAN single point with band energies (8 atoms, 126 k-points, bands at 42 k-points): 19 s on 4 vCPUs (AMD EPYC).", "r²SCAN+SOC single point with band energies (8 atoms, 80 k-points, with a search for the band edges over many further k-points): 39 s on 16 vCPUs (AMD EPYC).", "Together these used 17 vCPU-minutes."]}}